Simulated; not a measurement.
{"material": "amorphous SiO₂/largely crystalline HfO₂ with an oxide layer of 50% Al and 50% Sn", "family": "dipole layers between amorphous silica and largely crystalline hafnia", "design": {"dopant": "Al", "codopant": "Sn", "share": 50}, "added_cations_1e14_per_cm2": {"Al": 3.63, "Sn": 3.63}, "method": "Learned potentials made this structure. NEP89 quenched the two films, and PET-MAD relaxed them, and then, with every mass set to 25 u, melted the middle of the stack at 5000 K, held it at 3200 K for 4.5 ps, cooled it to 1400 K in 9 ps and then to 100 K, and relaxed it. r²SCAN at 500 eV (PAW, Γ point, dipole correction) then relaxed it for up to 12 steps, towards 0.12 eV/Å. Atoms tagged 0 stayed where the potentials put them, and those tagged 2 moved as one body. The undoped stacks' and crystalline oxides' values were calculated beforehand in the DFT code, with the same PAW files. A threshold shift is the vacuum step of a blank, which is the same stack with a layer of HfO₂, less this stack's.", "check_against_measurements": "This method missed its check: for six elements, differences between mean shifts were 0.32 V off, where 0.25 was allowed and predicting no change gives 0.44. That supports a large change's direction, and not its size. The other quantities are unchecked. Measured with Al alone, in other stacks: +40 mV for each 10¹⁴/cm² (Suarez-Segovia et al., IEEE Electron Device Letters), and +0.12 V for 0.56 nm of its oxide (Zheng et al., IEEE Transactions on Electron Devices, 2022). No measured shift was compared for Sn.", "limits": "There is no silicon channel, gate metal or fixed charge, and the layer was put at the interface by hand. The potentials have no explicit long-range electrostatics. PET-MAD's energies favour large dipoles more than r²SCAN's do, so it probably exaggerates differences between layers. The slab's free faces can set its gap. The melt's height is fixed by an assumed volume for each oxide, which the added thickness mostly repeats.", "note": "This is one small glass. Its step scatters from glass to glass by 0.6 to 1.2 V, depending on the layer, so only the mean of many is a prediction. A state's shares are as the DFT code divides it among the atoms, and another division would give other shares.", "zero_of_the_shifts": "The blank only adds HfO₂ to HfO₂, which should shift nothing, yet its vacuum step lies 0.26 ± 0.05 V from that of the stack with no layer, for an unknown cause. So the zero of these shifts is unsure by about that much, and those from the blank were mostly more negative than the measured ones.", "threshold_shift_of_all_cells_V": {"mean": 0.034, "standard_error": 0.079, "cells": 118, "mean_from_the_stack_with_no_layer": 0.298}, "r2SCAN": {"vacuum_step_hafnia_less_silica_eV": -2.911, "slab_gap_eV": 3.043, "highest_filled_state_shares": {"Si": 0.03, "O": 0.96, "Hf": 0.0, "Sn": 0.0, "Al": 0.01}, "lowest_empty_state_shares": {"Si": 0.01, "O": 0.56, "Hf": 0.09, "Sn": 0.32, "Al": 0.02}, "threshold_shift_V": 0.889, "largest_force_left_eV_per_angstrom": 0.062, "dopants": {"Al": {"effective_coordination_number": 3.86, "oxygen_bond_angstrom": 1.756, "share_of_its_oxygens_on_Si": 0.67, "share_of_its_oxygens_on_Hf": 0.27}, "Sn": {"effective_coordination_number": 5.21, "oxygen_bond_angstrom": 2.036, "share_of_its_oxygens_on_Si": 0.28, "share_of_its_oxygens_on_Hf": 0.56}}, "Si_O_Si_bridges": 41, "oxygens_on_one_Si": 14, "O_O_bonds": 0}, "structure_from_the_learned_potentials": {"cell_angstrom": [10.5, 10.5, 29.0], "elements": "Si O Si O Si O Si Si O O O Si O Si O O O Si O O O O Si O Si O O O O Si O O O O O O Si Si Si Si Si O O O O O Si O O O O O O O O O Si O O O Si Si O O O Si O Si O O Si Si O O Hf Hf O O Hf O Hf O O O O Hf Hf O Hf O Hf O O Hf O O O O O Hf O Hf O O O O Hf O O O O Hf O O Hf O O Hf Hf O O Hf O Hf Hf O Hf O O O Hf O O O Hf O O O O O O Hf Hf O O Sn O O Sn O O Al Al Al O O O O O O O Al O Sn O Sn", "tags": "0101000011111101111111011001100100101110100001111000001000010100110100101212211221211221122211122111212111112212111122111222121212212212221212221111111111111111111111", "positions_angstrom": [[3.743, 9.258, 7.331], [5.189, 3.323, 11.293], [0.996, 9.025, 6.49], [2.867, 2.142, 10.544], [5.669, 6.847, 7.498], [3.729, 0.395, 7.545], [1.188, 6.043, 6.171], [9.689, 3.949, 5.939], [7.178, 8.718, 15.143], [1.787, 8.582, 13.133], [9.511, 4.988, 12.465], [8.588, 0.236, 8.902], [1.716, 6.916, 9.886], [2.643, 5.911, 10.803], [6.398, 7.084, 8.923], [8.294, 6.109, 14.618], [4.142, 4.748, 16.224], [8.46, 4.785, 13.698], [1.592, 5.268, 11.877], [8.76, 0.11, 10.496], [7.054, 4.318, 12.974], [9.997, 9.329, 12.366], [3.985, 4.706, 6.292], [0.514, 2.849, 11.813], [1.942, 2.079, 11.916], [5.349, 4.508, 5.366], [6.988, 3.467, 7.2], [0.023, 4.518, 9.988], [1.553, 0.596, 12.385], [10.188, 5.199, 8.605], [9.614, 4.097, 7.566], [8.274, 7.978, 10.733], [8.946, 6.193, 8.889], [3.477, 3.138, 6.53], [2.829, 10.257, 15.13], [4.702, 2.614, 8.612], [5.545, 3.764, 12.835], [6.4, 8.998, 13.65], [4.052, 3.185, 10.08], [4.295, 1.884, 7.228], [0.241, 4.423, 11.59], [2.595, 9.152, 6.182], [4.532, 5.652, 7.542], [8.241, 4.316, 5.234], [0.747, 9.041, 8.101], [3.348, 4.669, 9.958], [3.027, 0.86, 16.23], [8.319, 9.097, 8.44], [5.871, 7.59, 13.175], [8.18, 1.117, 6.196], [0.695, 7.567, 5.823], [9.844, 1.242, 8.205], [0.072, 10.287, 6.002], [0.232, 5.026, 5.353], [1.385, 9.379, 10.551], [2.716, 5.594, 5.767], [6.854, 4.629, 6.048], [5.634, 1.477, 6.415], [7.288, 1.22, 8.606], [5.263, 2.631, 14.0], [9.772, 1.103, 6.554], [8.626, 9.358, 11.536], [5.046, 8.304, 6.995], [3.22, 8.6, 8.724], [5.347, 10.156, 13.944], [8.007, 7.567, 9.177], [6.85, 6.189, 6.558], [1.73, 8.436, 9.317], [0.929, 5.877, 7.782], [10.278, 2.436, 5.755], [1.083, 9.584, 12.121], [7.044, 1.832, 7.11], [6.973, 6.906, 17.437], [3.125, 3.003, 21.753], [5.598, 1.187, 18.434], [1.876, 6.495, 23.34], [5.98, 4.75, 23.764], [1.739, 4.801, 20.112], [2.904, 10.087, 19.596], [0.73, 4.746, 23.766], [1.877, 2.998, 23.34], [4.258, 1.264, 20.072], [8.375, 2.997, 21.754], [7.145, 9.928, 17.89], [9.074, 3.564, 14.597], [9.788, 8.246, 22.236], [7.127, 2.998, 23.34], [4.339, 6.666, 17.947], [3.041, 3.064, 19.665], [0.732, 8.246, 23.76], [4.539, 8.25, 22.235], [5.654, 9.999, 21.95], [4.244, 4.847, 20.047], [5.621, 4.759, 17.672], [3.636, 7.357, 14.704], [0.732, 1.248, 23.763], [8.374, 6.501, 21.753], [9.528, 1.338, 19.955], [1.834, 8.378, 19.285], [5.638, 8.227, 18.453], [3.173, 4.751, 23.712], [8.231, 6.483, 19.588], [0.402, 6.494, 21.95], [7.213, 2.295, 17.87], [4.307, 8.127, 20.113], [7.032, 8.185, 19.842], [8.389, 9.951, 19.654], [9.267, 8.341, 16.427], [0.405, 2.998, 21.95], [3.123, 9.997, 21.752], [9.548, 3.214, 18.035], [9.789, 4.746, 22.237], [4.655, 3.026, 18.324], [7.047, 4.77, 19.297], [0.388, 1.399, 18.289], [4.695, 1.081, 16.375], [8.424, 1.251, 23.711], [1.876, 9.996, 23.337], [0.35, 8.062, 17.858], [1.708, 1.2, 19.914], [10.068, 9.932, 18.34], [9.79, 1.248, 22.236], [5.981, 1.248, 23.765], [7.125, 6.499, 23.339], [8.105, 2.937, 19.612], [3.174, 8.248, 23.71], [3.018, 6.471, 19.663], [3.173, 1.25, 23.705], [9.515, 8.172, 20.074], [8.421, 4.749, 23.708], [4.539, 4.749, 22.237], [9.468, 4.728, 20.142], [8.424, 8.248, 23.712], [8.373, 10.0, 21.754], [0.395, 4.71, 18.652], [5.653, 2.998, 21.951], [3.124, 6.498, 21.753], [5.982, 8.251, 23.763], [6.991, 1.119, 19.971], [0.4, 9.997, 21.95], [6.9, 4.294, 16.335], [4.541, 1.248, 22.234], [7.127, 9.998, 23.341], [5.653, 6.5, 21.949], [4.539, 9.891, 18.317], [8.268, 2.815, 16.191], [1.731, 6.148, 17.975], [9.596, 1.171, 16.503], [8.332, 10.122, 16.208], [2.209, 0.411, 17.614], [1.59, 3.114, 18.218], [7.933, 7.198, 15.888], [5.584, 1.118, 14.8], [2.408, 8.678, 14.709], [9.686, 6.37, 18.137], [1.604, 8.009, 16.218], [7.278, 1.146, 15.353], [2.85, 2.796, 13.004], [4.519, 4.931, 13.435], [3.708, 6.779, 11.601], [1.744, 5.067, 15.092], [4.396, 6.709, 13.173], [2.442, 2.28, 15.811], [3.139, 3.724, 14.664], [7.492, 9.626, 12.636], [2.802, 6.28, 16.219]]}, "structure_after_r2SCAN": {"cell_angstrom": [10.5, 10.5, 29.0], "elements": "Si O Si O Si O Si Si O O O Si O Si O O O Si O O O O Si O Si O O O O Si O O O O O O Si Si Si Si Si O O O O O Si O O O O O O O O O Si O O O Si Si O O O Si O Si O O Si Si O O Hf Hf O O Hf O Hf O O O O Hf Hf O Hf O Hf O O Hf O O O O O Hf O Hf O O O O Hf O O O O Hf O O Hf O O Hf Hf O O Hf O Hf Hf O Hf O O O Hf O O O Hf O O O O O O Hf Hf O O Sn O O Sn O O Al Al Al O O O O O O O Al O Sn O Sn", "tags": "0101000011111101111111011001100100101110100001111000001000010100110100101212211221211221122211122111212111112212111122111222121212212212221212221111111111111111111111", "positions_angstrom": [[3.743, 9.258, 7.331], [5.252, 3.226, 11.213], [0.996, 9.025, 6.49], [2.901, 2.063, 10.49], [5.669, 6.847, 7.498], [3.729, 0.395, 7.545], [1.188, 6.043, 6.171], [9.689, 3.949, 5.939], [7.35, 8.492, 15.036], [1.824, 8.453, 13.034], [9.598, 4.913, 12.384], [8.592, 0.234, 8.886], [1.756, 6.898, 9.89], [2.693, 5.87, 10.763], [6.398, 7.084, 8.923], [8.418, 5.87, 14.559], [4.325, 4.558, 16.112], [8.583, 4.591, 13.593], [1.673, 5.215, 11.862], [8.797, 0.104, 10.48], [7.186, 4.108, 12.883], [10.031, 9.319, 12.381], [3.985, 4.706, 6.292], [0.592, 2.786, 11.775], [2.001, 1.99, 11.863], [5.349, 4.508, 5.366], [6.988, 3.467, 7.2], [0.099, 4.485, 9.949], [1.63, 0.519, 12.388], [10.188, 5.199, 8.605], [9.614, 4.097, 7.566], [8.335, 7.964, 10.705], [8.946, 6.193, 8.889], [3.477, 3.138, 6.53], [2.967, 10.085, 14.972], [4.702, 2.614, 8.612], [5.664, 3.598, 12.742], [6.527, 8.796, 13.567], [4.066, 3.136, 10.052], [4.295, 1.884, 7.228], [0.341, 4.36, 11.532], [2.595, 9.152, 6.182], [4.532, 5.652, 7.542], [8.241, 4.316, 5.234], [0.747, 9.041, 8.101], [3.363, 4.61, 9.933], [3.225, 0.668, 16.069], [8.31, 9.099, 8.424], [6.07, 7.372, 13.069], [8.18, 1.117, 6.196], [0.695, 7.567, 5.823], [9.844, 1.242, 8.205], [0.072, 10.287, 6.002], [0.232, 5.026, 5.353], [1.347, 9.358, 10.518], [2.716, 5.594, 5.767], [6.854, 4.629, 6.048], [5.634, 1.477, 6.415], [7.288, 1.22, 8.606], [5.381, 2.43, 13.873], [9.772, 1.103, 6.554], [8.691, 9.34, 11.494], [5.046, 8.304, 6.995], [3.22, 8.6, 8.724], [5.433, 9.896, 13.922], [8.012, 7.568, 9.154], [6.85, 6.189, 6.558], [1.732, 8.415, 9.298], [0.929, 5.877, 7.782], [10.278, 2.436, 5.755], [1.118, 9.524, 12.095], [7.044, 1.832, 7.11], [7.181, 6.637, 17.312], [3.396, 2.762, 21.55], [5.841, 0.953, 18.254], [2.147, 6.254, 23.137], [6.25, 4.508, 23.561], [1.993, 4.573, 19.917], [3.124, 9.883, 19.406], [1.001, 4.505, 23.563], [2.148, 2.756, 23.137], [4.501, 1.032, 19.884], [8.645, 2.756, 21.551], [7.38, 9.701, 17.711], [9.258, 3.356, 14.434], [10.059, 8.004, 22.033], [7.397, 2.756, 23.137], [4.531, 6.507, 17.744], [3.29, 2.84, 19.47], [1.003, 8.005, 23.557], [4.81, 8.008, 22.032], [5.924, 9.758, 21.747], [4.508, 4.641, 19.823], [5.832, 4.557, 17.516], [3.785, 7.202, 14.544], [1.003, 1.007, 23.56], [8.644, 6.259, 21.55], [9.78, 1.126, 19.757], [2.085, 8.152, 19.144], [5.874, 8.021, 18.289], [3.444, 4.51, 23.509], [8.46, 6.233, 19.393], [0.673, 6.253, 21.747], [7.502, 1.993, 17.699], [4.588, 7.876, 19.933], [7.297, 7.958, 19.661], [8.632, 9.727, 19.458], [9.453, 8.136, 16.318], [0.675, 2.757, 21.747], [3.394, 9.756, 21.549], [9.788, 2.993, 17.814], [10.06, 4.504, 22.034], [4.921, 2.794, 18.156], [7.297, 4.518, 19.122], [0.622, 1.178, 18.087], [4.883, 0.886, 16.223], [8.694, 1.01, 23.508], [2.146, 9.755, 23.134], [0.544, 7.84, 17.735], [1.936, 0.975, 19.747], [10.329, 9.723, 18.198], [10.06, 1.007, 22.033], [6.252, 1.006, 23.562], [7.396, 6.257, 23.136], [8.357, 2.699, 19.418], [3.445, 8.007, 23.507], [3.249, 6.265, 19.475], [3.444, 1.008, 23.502], [9.787, 7.92, 19.85], [8.691, 4.508, 23.505], [4.81, 4.508, 22.034], [9.731, 4.48, 19.945], [8.695, 8.007, 23.509], [8.644, 9.758, 21.552], [0.644, 4.482, 18.446], [5.924, 2.757, 21.748], [3.395, 6.257, 21.55], [6.253, 8.009, 23.56], [7.23, 0.879, 19.815], [0.671, 9.756, 21.747], [7.068, 3.996, 16.196], [4.812, 1.006, 22.031], [7.398, 9.757, 23.138], [5.924, 6.259, 21.746], [4.775, 9.668, 18.143], [8.488, 2.57, 16.016], [1.943, 5.959, 17.822], [9.812, 0.913, 16.316], [8.522, 9.908, 16.003], [2.451, 0.199, 17.465], [1.834, 2.882, 18.055], [8.131, 6.992, 15.784], [5.757, 0.917, 14.642], [2.544, 8.509, 14.56], [9.895, 6.122, 17.941], [1.802, 7.848, 16.102], [7.462, 0.931, 15.176], [2.946, 2.716, 12.914], [4.674, 4.779, 13.364], [3.82, 6.698, 11.524], [1.904, 4.893, 15.063], [4.57, 6.539, 13.042], [2.611, 2.089, 15.7], [3.294, 3.562, 14.586], [7.546, 9.57, 12.596], [3.022, 6.136, 16.085]]}, "run_times": ["melt and quench of 2 cells with the learned potential PET-MAD, 64 runs (166 atoms): 2,218 to 4,771 s each on 4 vCPUs (AMD EPYC, Intel Xeon).", "r²SCAN relaxation, 128 runs (166 atoms): 93 to 1,556 s each on 16 vCPUs (AMD EPYC, Intel Xeon).", "HSE06 single point, 4 runs (166 atoms): 420 to 564 s each on 16 vCPUs (AMD EPYC)."]}